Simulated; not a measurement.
{"formula": "MgRu2Ga2", "space_group": "P4/mbm", "property": "plasma frequency and Fermi velocity", "method": {"name": "r²SCAN", "program": "The DFT code and BoltzTraP2 26.3.1", "known_error": "In our tests on 28 metals, its plasma frequencies missed the measured ones by 13% in the median and were mostly too high, most of all in the magnets Fe and FeSn, at 1.7 and 2.6 times the measured."}, "notes": ["BoltzTraP2 interpolated the bands from 150 irreducible k-points. The sums over the Fermi surface are at 300 K, without spin–orbit coupling. The plasma frequency is Drude's, unscreened. All electrons are taken to have one mean free path λ, which isn't calculated. Correlations that make electrons heavier are left out."], "structure": {"cell": {"a": 6.88, "c": 3.17}, "sites": [["Mg", "2a", 0, 0, 0], ["Ru", "4g", 0.1479, 0.6479, 0], ["Ga", "4h", 0.3521, 0.8521, 0.5]], "relaxed_in": "r²SCAN", "starting_structure": "a calculated one from the Alexandria database"}, "values": {"plasma_frequency_eV": 1.83, "rms_fermi_velocity_1e5_m_per_s": 3.41, "resistivity_times_mean_free_path_1e-16_ohm_m2": 51.0, "lowest_plasma_frequency_eV": 1.8, "highest_plasma_frequency_eV": 1.9, "resistivity_times_mean_free_path_along_best_axis_1e-16_ohm_m2": 44.4, "resistivity_times_mean_free_path_along_worst_axis_1e-16_ohm_m2": 55.1}, "ground_state": {"method": "r²SCAN", "program": "dft", "energy_above_hull_meV_per_atom": 57, "magnetic_order": "none"}, "notes_on_the_results": {"notes": ["The plasma frequency is 1.80 eV in the ab plane and 1.90 along c, with a root mean square of 1.83. On their own k-mesh, these sums have 0.17 states per eV and atom at the Fermi level.", "The resistivity times λ is 55.1 × 10⁻¹⁶ Ω m² in the ab plane and 44.4 along c, with a harmonic mean of 51.0.", "The remaining notes are on the crystal's structure and ground state.", "The crystal lies 57 meV per atom above another structure of this formula, one from OQMD in space group P4/mbm too but with its atoms arranged differently."]}, "run_times": {"this_property": ["r²SCAN single point with band energies (10 atoms, 300 k-points, bands at 66 k-points): 26 s on 4 vCPUs (Intel Xeon).", "r²SCAN single point with band energies, 2 runs (10 atoms, 300 k-points): 6 s (bands at 150 k-points) and 15 s (bands at 320 k-points) on 16 vCPUs.", "BoltzTraP2, band interpolation and Boltzmann transport, 2 runs (10 atoms, 8 bands): 2 s (66 irreducible k-points) and 2 s (150 irreducible k-points) on 4 vCPUs (Intel Xeon).", "Together these used 7.6 vCPU-minutes."]}}